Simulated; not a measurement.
{"formula": "MnNiSb", "space_group": "F-43m", "property": "relaxed structure and ground state", "method": {"name": "PBEsol", "program": "VASP 6.6.1", "in_general": "The crystal is relaxed with density functional theory in VASP, a plane-wave PAW code, using PBEsol, a GGA functional, with spin. DFT starts from a learned potential's guess (PET-MAD or PET-OMat) where that lies near the starting structure, and from the starting structure too where the guess goes far. A few collinear magnetic orders are tried wherever a moment survives, and the relaxation keeps the starting symmetry unless such an order lowers it. All this is at 0 K, for perfectly ordered crystals, without zero-point energy, spin–orbit coupling, a Hubbard U or long-range dispersion forces. VASP gives the energies, forces and stresses, and our own optimiser moves the atoms and the cell, with the stress corrected for the finite cutoff."}, "structure": {"cell": {"a": 5.821}, "sites": [["Mn", "4a", 0, 0, 0], ["Ni", "4c", 0.25, 0.25, 0.25], ["Sb", "4b", 0.5, 0.5, 0.5]], "relaxed_in": "PBEsol", "starting_structure": "a measured one from the Crystallography Open Database", "before_relaxation": {"space_group": "F-43m", "cell": {"a": 5.927}, "sites": [["Mn", "4a", 0, 0, 0], ["Ni", "4c", 0.25, 0.25, 0.25], ["Sb", "4b", 0.5, 0.5, 0.5]]}}, "values": {"volume_Å3_per_atom": 16.44, "density_g_per_cm3": 7.93, "formation_energy_eV_per_atom": -0.132, "band_gap_eV": 0.0, "magnetic_order": "ferromagnetic", "net_spin_moment_μB_per_formula_unit": 4.0, "largest_atomic_spin_moment_μB": 3.53}, "measured": ["Measured at an unlisted temperature: a = 5.927 Å (Otto et al., Journal of Physics: Condensed Matter 1, 2341, 1989; COD 1538915). The relaxed volume is 5.3% smaller."], "notes_on_the_results": {"notes": ["Relaxed MnNiSb: space group F-43m, 3 atoms in the primitive cell, 16.44 Å³ per atom, 7.93 g/cm³", "Neighbours: Mn has 4 Ni at 2.52 Å and 6 Sb at 2.91 Å. Ni has 4 Mn at 2.52 Å and 4 Sb at 2.52 Å. Sb has 4 Ni at 2.52 Å and 6 Mn at 2.91 Å.", "Formation energy: −0.132 eV per atom, from α-Mn (space group I-43m, taken as ferrimagnetic, unlike the real metal), ferromagnetic fcc Ni (space group Fm-3m) and rhombohedral Sb (space group R-3m).", "Magnetism: ferromagnetic, with a net moment of 4.00 μB per formula unit (μ₀M = 0.945 T). The moments within atomic spheres, whose radii are about 0.4 of each atom's shortest bond and so grow with it, are Mn 3.53, Ni 0.32, Sb −0.03 μB.", "This is the lowest state found from six collinear starts. On the structure relaxed from parallel spins, rougher runs with fewer k-points give the states these energies in meV per Mn, by the share of Mn–Mn pairs that are opposed: parallel, 0; 1/4 at 4.12 Å and half at 5.82 Å, +95; 2/3 at 4.12 Å and none at 5.82 Å, +195; 2/3 at 4.12 Å and 1/3 at 5.82 Å, +221. With each relaxed and with the full k-points, the best other state of short period lies 187 meV per Mn higher. An order that turns over less often, as with two layers up and two down, or unevenly, as with one spin in four, lies closer to parallel spins, at +95 meV per Mn in the rougher runs, but isn't counted as the best other state. The list leaves out further states, from +235 up.", "Band gap (PBEsol): none, so it is a metal. The density of states at the Fermi level, averaged over about 0.1 eV, is 0.24 per eV per atom. Its spin polarisation is 100%, in favour of the majority spin. It is a half-metal: the minority spin has a gap of 0.55 eV, with the Fermi level 0.34 eV above the gap's lower edge."]}, "run_times": {"this_calculation": ["VASP, PBEsol single point, 8 runs (spin-polarised): from 16 s (3 atoms, 5×5×5 k-mesh, light settings) to 3.6 min (12 atoms, 128 k-points, light settings) on 16 vCPUs, summing to 11 min.", "The learned potential PET-OMat, finite-difference Hessian to precondition DFT's relaxation, 3 runs: from 8 s (3 atoms) to 12 s (6 atoms) on 4 vCPUs (Intel Xeon), summing to 29 s.", "VASP, PBEsol relaxation, 3 runs (spin-polarised): from 70 s (3 atoms, 7×7×7 k-mesh, 3 steps) to 2.9 min (3 atoms, 13×13×13 k-mesh, 5 steps) on 16 vCPUs, summing to 6.5 min.", "VASP, PBEsol single point with band energies (3 atoms, 13×13×13 k-mesh, bands at 141 k-points, spin-polarised): 94 s on 16 vCPUs (AMD EPYC).", "Together these used 5.1 vCPU-hours."]}}